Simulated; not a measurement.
{"formula": "BaZrO3", "space_group": "R-3c", "property": "lattice thermal conductivity", "of": {"temperature_K": 600}, "method": {"name": "the phonons' Boltzmann equation by relaxation times, with three-phonon and isotope scattering, and wave-like tunnelling between branches, on forces from r²SCAN", "program": "The DFT code and phono3py 4.13, with our own scripts for the force constants", "known_error": "In our tests near 300 K, some in PBEsol, crystals that were too anharmonic for this method or had imaginary modes came out at 0.3 to 4 times the measured value."}, "notes": ["The remaining notes are on the crystal's structure and ground state.", "The gap in r²SCAN is typically 20 to 30% too narrow, by our tests."], "caution": "Some of these results are doubtful; see the notes after them.", "structure": {"cell": {"a": 5.947, "c": 14.564}, "sites": [["Ba", "6a", 0, 0, 0.25], ["Zr", "6b", 0, 0, 0], ["O", "18e", 0.4921, 0, 0.25]], "relaxed_in": "r²SCAN", "starting_structure": "a calculated one from the Open Quantum Materials Database"}, "values": {"conductivity_W_per_m_K": null}, "measured": ["The measured thermal conductivity of the lattice is 7.5 W/(m K), at 300 K, by the flash method, on a single crystal (Tachibana et al., Applied Physics Express, 2024).", "Defects scatter too, so a real sample's value tends to lie below a perfect crystal's."], "ground_state": {"method": "r²SCAN", "program": "dft", "energy_above_hull_meV_per_atom": 0, "magnetic_order": "none"}, "notes_on_the_results": {"notes": ["The conductivity isn't settled, since the fitted force constants give imaginary phonons, among them one of 19i cm⁻¹ at Γ, with 100% of its kinetic energy on O, so the crystal may be unstable at 0 K in this method, though the error from the fit or the k-points can be as large in a soft mode.", "With the imaginary modes simply left out, phono3py gives 2.6 W/(m K) at 600 K, as a mean over directions, with principal values from 2.6 to 2.7. That is by relaxation times and tunnelling, and without four-phonon scattering. It may be far off, and counts as no value. In our test in DFT, five real crystals with modes of up to 110i cm⁻¹ came out at 0.3 to 1.9 times their measured conductivities.", "In its harmonic spectrum, by frozen waves, a mode at Γ or on the zone's boundary is too soft, beside the calculation's noise, to be sure of its frequency or that it's real.", "The remaining notes are on the crystal's structure and ground state.", "The crystal's structure is within 0.1 Å of space group Pm-3m."]}, "run_times": {"this_property": ["Drawing of randomly displaced supercells: 1 s on 4 vCPUs (AMD EPYC).", "r²SCAN single point, 84 runs: from 8 s (30 atoms, 4 k-points) to 26 s (40 atoms, 2×2×2 k-mesh) on 4 vCPUs (AMD EPYC), summing to 23 min.", "r²SCAN single point, 16 runs (50 atoms): from 7 s to 12 s (both of those: 2×2×2 k-mesh) on 16 vCPUs (AMD EPYC), summing to 2.6 min.", "r²SCAN DFPT permittivity and Born charges with their ground state (10 atoms, 4×4×4 k-mesh, further k-points of its own for the field's response): 17 s on 4 vCPUs (AMD EPYC).", "phono3py, harmonic phonons, after a fit of force constants to given forces (10 atoms, 1,215 q-points): 17 s on 16 vCPUs (AMD EPYC).", "phono3py, phonon Boltzmann transport by relaxation times with three-phonon scattering, after a fit of force constants to given forces (10 atoms, 1,215 q-points): 2.0 min on 16 vCPUs (AMD EPYC).", "Together these used 2.9 vCPU-hours."]}}